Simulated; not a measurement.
{"formula": "Y2GeO5", "space_group": "P2_1/c", "property": "band gap under pressure", "method": {"name": "r²SCAN, from cells of slightly less and more volume with the shape and atoms relaxed, at 0 K", "program": "dft", "known_error": "In our tests of r²SCAN on nine mostly stiff crystals without moments, the gap's dE/d ln V was on average 1.0 eV from the measured one and its dE/dP 7 meV per GPa, though a soft crystal's error per GPa can be many times that."}, "notes": ["The remaining notes are on the crystal's structure and ground state.", "The gap in r²SCAN is typically 20 to 30% too narrow, by our tests."], "structure": {"cell": {"a": 9.33, "b": 6.914, "c": 6.77, "beta": 99.67}, "sites": [["Y", "4e", 0.0303, 0.1193, 0.2299], ["Y", "4e", 0.3496, 0.142, 0.9911], ["Ge", "4e", 0.2993, 0.6009, 0.9911], ["O", "4e", 0.105, 0.1206, 0.918], ["O", "4e", 0.1092, 0.6462, 0.9743], ["O", "4e", 0.2817, 0.0673, 0.2877], ["O", "4e", 0.3617, 0.0717, 0.6724], ["O", "4e", 0.4017, 0.691, 0.4921]], "relaxed_in": "r²SCAN", "starting_structure": "a calculated one from the Alexandria database"}, "values": {"gap_slope_with_pressure_meV_per_GPa": 33.0, "gap_slope_with_log_volume_eV": -3.76, "least_direct_gap_slope_with_log_volume_eV": -2.47, "hydrostatic_bulk_modulus_GPa": 114}, "ground_state": {"method": "r²SCAN", "program": "dft", "energy_above_hull_meV_per_atom": 0, "band_gap_eV": 4.61, "magnetic_order": "none"}, "notes_on_the_results": {"notes": ["With 2% less and more volume (steps of 0.02 in ln V), and the shape and atoms relaxed, the pressure changes by +2.32 and −2.24 GPa, which is a bulk modulus of 114 GPa. Each 1% of volume changes a by 0.37%, b by 0.07% and c by 0.45%, and the angles too.", "The r²SCAN gap changes by +74 meV when squeezed and by −77 meV when stretched, so dE/d ln V is −3.76 eV and dE/dP is 33.0 meV per GPa.", "The least direct gap changes by +49 meV when squeezed and by −49 meV when stretched, so its dE/d ln V is −2.47 eV and its dE/dP is 21.7 meV per GPa."]}, "run_times": {"this_property": ["r²SCAN relaxation in a fixed cell, 9 runs (32 atoms, 90 k-points): from 17 s (1 step) to 49 s (5 steps) on 16 vCPUs (AMD EPYC), summing to 5.1 min.", "r²SCAN single point with band energies, 3 runs (32 atoms, 24 k-points): from 14 s (bands at 38 k-points) to 20 s (bands at 58 k-points) on 16 vCPUs (AMD EPYC), summing to 52 s.", "Together these used 95 vCPU-minutes."]}}